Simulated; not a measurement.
{"title": "an adsorbed RuO taking F from the terrace, and leaving as RuOF, on Ru(0001) with 1 F on the cell's terrace", "sort": "a metal adatom's uptake of a ligand, and its desorption", "process": "chemical etching, by neutral molecules or atoms in a vacuum, with no ions, light or solvent", "equation": "*RuO + *F → RuOF(g)", "notation": "A star marks an atom or group that is bound to the metal, and (g) one molecule in the gas. The adatom is written with every ligand that touches it, whether or not that also touches the terrace.", "surface": "Ru(0001), with one Ru adatom as *RuO, and 1 further F on the terrace in each cell (1.0 per nm²). A learned potential relaxed 240 arrangements, and DFT 3 of the lowest that have just those ligands on the adatom, a further F near it and a whole terrace. The lowest that kept those ligands and the terrace in DFT is used, and another form may be lower.", "series": [{"series": "A metal's adatom takes a ligand from the terrace and desorbs (the element that it takes: F; the atoms of that element that it already has: 0; its other ligands, which are O atoms: 1; the atoms of that element on the cell's terrace: 1)", "what_changes": "the metal and its face", "here": "Ru on Ru(0001)"}, {"series": "A metal's adatom takes a ligand from the terrace and desorbs (the metal and its face: Ru on Ru(0001); the atoms of that element that it already has: 0; its other ligands, which are O atoms: 1; the atoms of that element on the cell's terrace: 1)", "what_changes": "the element that it takes", "here": "F"}, {"series": "A metal's adatom takes a ligand from the terrace and desorbs (the metal and its face: Ru on Ru(0001); the element that it takes: F; its other ligands, which are O atoms: 1; the atoms of that element on the cell's terrace: 1)", "what_changes": "the atoms of that element that it already has", "here": 0}, {"series": "A metal's adatom takes a ligand from the terrace and desorbs (the metal and its face: Ru on Ru(0001); the element that it takes: F; the atoms of that element that it already has: 0; the atoms of that element on the cell's terrace: 1)", "what_changes": "its other ligands, which are O atoms", "here": 1}, {"series": "A metal's adatom takes a ligand from the terrace and desorbs (the metal and its face: Ru on Ru(0001); the element that it takes: F; the atoms of that element that it already has: 0; its other ligands, which are O atoms: 1)", "what_changes": "the atoms of that element on the cell's terrace", "here": 1}], "method": {"slab": "The slab was cut from the bulk crystal, with 4 atomic layers. The lowest 2 are held at the bulk's places. For this record DFT relaxed all but the 32 held atoms of the slab's 67 (Ru₆₅OF), in a periodic cell of 10.79 by 10.79 Å at 120° (1.01 nm²) that is 22.5 Å high.", "dft": "Plane-wave PAW DFT, with a cutoff of 570 eV (around which the plane waves fade out), a 3×3 mesh of k-points shifted from Γ by 0.5 and 0.5 of a step, Gaussian smearing of 0.2 eV and a dipole correction. Each gas is one molecule in a box, at the same cutoff. Structures were converged on r²SCAN+rVV10's own forces, to 0.03 eV/Å unless a doubt says otherwise, by our optimiser, in which a learned potential only chooses the next point. Each energy is then a single point with a search for lower electronic states, magnetic ones included. The values in rev-vdW-DF2 and RPBE are such single points on r²SCAN+rVV10's structures, and not those methods' own minima or saddles. RPBE has no dispersion term, so can put a state that dispersion binds, as it does a large adsorbed molecule, far too high.", "search": "Paths were searched with the potential PET-MAD (PET-MAD-S 1.6, learned from r²SCAN without spin), with D3(BJ) added. From 2 choices of reacting atoms it relaxed 96 poses with the bonds half made, tried to climb from 3 of them to saddles, and drove the bonds from 10 other starts, and found 12 paths, repeats included. The choices were of these sorts: with F pulled along the terrace; with F pulled off the terrace. 6 of the lowest paths were then tried in DFT. Each saddle has a negative curvature in DFT, and was followed down on both sides. A lower path, or another reaction altogether, may exist. Beside those counts, a second search from 23 new starts, with another learned potential, offered DFT two further paths. DFT's choice at that stage came from it. The path from those searches leaves out a move of over 1 Å on the terrace. So a learned potential tried 258 hops, turns and uptakes, in search of a whole route, with any minima that the terrace's symmetry or an exchange of like atoms relates taken as one. DFT sized 1 route, by a few steps of relaxation at new minima, and across the proposed modes of new saddles. The record gives the best that DFT then followed, with each saddle converged and followed down on both sides. Not every saddle's vibrations were calculated, and at those without, only a few directions were tested for a second negative curvature.", "zero_point_terms": "They are harmonic, from the vibrations of 8 atoms at and around the reacting bonds, with all the others held.", "warnings": "The optimiser's points go through the program's interface for dynamics, which can warn of a trajectory's energy whenever the search jumps to an unrelated structure. A real change of electronic state at a given structure shows against its single point, and is then listed as a doubt."}, "known_errors": ["This sort of step hasn't been checked against measurements. In a related check of 14 measured bonds of H, O, Cl and I atoms to metals, r²SCAN+rVV10 overbound by a mean 12% (28% in the four with a halogen), where RPBE erred by 5%.", "In 25 such steps whose site and path were searched again, from other seeds and harder, the barrier moved by a mean 0.09 eV (16%). It fell by 0.1 to 0.2 eV in four, and rose by 0.1 to 0.5 eV in six. ", "Energies are electronic ones, extrapolated to no smearing, with no zero-point, thermal or entropy terms and no spin–orbit coupling. They hold for this slab and coverage, and the slab's size wasn't varied for this case.", "The adatom stands for one that a step edge, an ion or earlier etching has supplied, and the cost of making it isn't included. Real metals often etch through a thicker reacted layer, or as dimers and trimers, which weren't calculated."], "doubts": ["The leaving molecule has an open shell, for which semilocal DFT without spin–orbit coupling is less sure. That bears only on the energies to the gas.", "Some of these results are doubtful; see the notes after them."], "reacting_bonds": {"mechanism_searched": "The adatom binds one more F, which may also stay bound to the terrace. The path ends at the adsorbed RuOF, if that has a minimum, and the desorption is then given only as an energy.", "bonds_to_form": ["Ru65–F67"], "bonds_free_to_break_or_stay": ["Ru53–F67", "Ru56–F67", "Ru57–F67"]}, "outcome": "Three saddles were found on the path. The step's largest rise is from the path's end to the products apart. The barrier's saddle is that of the approach across the terrace, with the new bond's atoms still 3.0 Å apart. At the path's end the new ligand is on 1 terrace atom.", "values": [{"quantity": "barrier", "definition": "The energy of saddle 3 less that of the surface before the step. It's the path's largest rise from a minimum to a later saddle.", "eV": {"r²SCAN+rVV10": 0.35, "rev-vdW-DF2": 0.3, "RPBE": 0.23}, "agreement": "The slab's 2 methods with dispersion span 0.05 eV, or 14% of r²SCAN+rVV10's value.", "zero_point_term_to_add_eV": {"r²SCAN+rVV10": -0.01}}, {"quantity": "reverse barrier", "definition": "The energy of saddle 3 less that of the path's end. It's the largest such rise on the way back from the path's end, from a minimum that has the new bond, and before any clearly lower one that lacks it.", "eV": {"r²SCAN+rVV10": 0.78, "rev-vdW-DF2": 0.76, "RPBE": 0.74}, "agreement": "The slab's 2 methods with dispersion span 0.02 eV, or 3% of r²SCAN+rVV10's value.", "zero_point_term_to_add_eV": {"r²SCAN+rVV10": -0.02}}, {"quantity": "largest rise", "definition": "Each method's own largest rise from one state to a later one, between the reactants and the products, among the states that it calculated. In r²SCAN+rVV10 it's from the path's end to the products apart.", "eV": {"r²SCAN+rVV10": 5.22, "rev-vdW-DF2": 5.11, "RPBE": 3.8}, "agreement": "The slab's 2 methods with dispersion span 0.11 eV, or 2% of r²SCAN+rVV10's value.", "zero_point_term_to_add_eV": {"r²SCAN+rVV10": -0.05}}, {"quantity": "reaction energy", "definition": "The energy of the products apart less that of the surface before the step. It's negative where the step releases energy. The surface after was relaxed from an earlier path's end, and may not be in its lowest form.", "eV": {"r²SCAN+rVV10": 4.79, "rev-vdW-DF2": 4.65, "RPBE": 3.29}, "agreement": "The slab's 2 methods with dispersion agree on the sign, and span 0.14 eV, or 3% of r²SCAN+rVV10's value. RPBE, without dispersion, has the same sign as r²SCAN+rVV10.", "zero_point_term_to_add_eV": {"r²SCAN+rVV10": -0.05}}, {"quantity": "reaction energy before anything leaves", "definition": "The energy of the path's end less that of the surface before the step. The path's end may not be the adsorbed product's lowest form.", "eV": {"r²SCAN+rVV10": -0.43}, "zero_point_term_to_add_eV": {"r²SCAN+rVV10": 0.0}}, {"quantity": "desorption energy of what leaves", "definition": "The energy of the products apart less that of the path's end. It includes the surface's relaxation afterwards, and no barrier to it was searched for. The path's end may not be the adsorbed product's lowest form.", "eV": {"r²SCAN+rVV10": 5.22, "rev-vdW-DF2": 5.11, "RPBE": 3.8}, "agreement": "The slab's 2 methods with dispersion agree on the sign, and span 0.11 eV, or 2% of r²SCAN+rVV10's value. RPBE, without dispersion, has the same sign as r²SCAN+rVV10.", "zero_point_term_to_add_eV": {"r²SCAN+rVV10": -0.05}}], "rate_constants": {"about": "log₁₀ of rates in s⁻¹ over one saddle at one site, by harmonic transition-state theory. Each takes its method's energies, and r²SCAN+rVV10's quantum vibrations of the atoms that the zero-point terms cover, with those under 50 cm⁻¹ raised to that. The spread is that of the methods with dispersion. It isn't the whole error, since tunnelling, other paths, anharmonic motion and the other atoms' entropy are left out. None is given where a barrier is too low for the theory, or from a molecule that the method binds by under 3kT. They haven't been checked against measurements, and aren't rates of growth or etching.", "tables": [{"of": "From the surface before the step over saddle 3. The products lie above this saddle, so the whole step can be far slower.", "rates": [{"celsius": 25, "log10_per_second": {"r²SCAN+rVV10": 7.1, "rev-vdW-DF2": 8.0, "RPBE": 9.1}, "spread_in_decades": 0.9}, {"celsius": 250, "log10_per_second": {"r²SCAN+rVV10": 9.6, "rev-vdW-DF2": 10.1, "RPBE": 10.8}, "spread_in_decades": 0.5}, {"celsius": 600, "log10_per_second": {"r²SCAN+rVV10": 11.0, "rev-vdW-DF2": 11.3, "RPBE": 11.7}, "spread_in_decades": 0.3}]}, {"of": "Backwards from the path's end over saddle 3.", "rates": [{"celsius": 25, "log10_per_second": {"r²SCAN+rVV10": -0.1, "rev-vdW-DF2": 0.3, "RPBE": 0.6}, "spread_in_decades": 0.4}, {"celsius": 250, "log10_per_second": {"r²SCAN+rVV10": 5.6, "rev-vdW-DF2": 5.8, "RPBE": 6.0}, "spread_in_decades": 0.2}, {"celsius": 600, "log10_per_second": {"r²SCAN+rVV10": 8.6, "rev-vdW-DF2": 8.7, "RPBE": 8.8}, "spread_in_decades": 0.1}]}]}, "notes": ["A separate search found no form of the adsorbed product that lies more than 0.05 eV below the path's end in r²SCAN+rVV10.", "In rev-vdW-DF2 the atoms' moments differ much from r²SCAN+rVV10's in the leaving gas and the path's end.", "RPBE's values are less sure, since the program warned of the leaving gas (changed spin).", "In RPBE the atoms' moments differ much from r²SCAN+rVV10's in the leaving gas and the path's end."], "states": {"about": "All of these are r²SCAN+rVV10's, unless a key names another method. An atom's number is its place in the cell, and a bonded neighbour is any atom within about 1.3 times the sum of the covalent radii, which at a saddle can be a mere contact. Energies count from the surface before the step, with any arriving gas far away. An imaginary wavenumber is from DFT's curvature along a direction that the optimiser's model gave, so its size is a lower limit. Atoms' moments are Hirshfeld's. Where a molecule has no bound empty level, its LUMO is a state of its box. A d band's centre is taken from 10 eV below the Fermi level to 5 eV above. The dipole is the whole cell's, and is positive where its positive end is on top.", "in_order": [{"state": "the surface before the step", "is": "a minimum", "energy_eV": 0.0, "lengths_Å": {"Ru65–F67": 4.28, "Ru53–F67": 4.43, "Ru56–F67": 2.25, "Ru57–F67": 3.56}, "bonded_neighbours_Å": {"Ru53": "9 Ru at 2.58 to 2.71", "Ru56": "F67 2.25, 9 Ru at 2.57 to 2.74", "Ru57": "9 Ru at 2.52 to 2.73", "Ru65": "O66 1.83, Ru58 2.34, Ru54 2.34, Ru59 2.53", "F67": "Ru55 2.23, Ru56 2.25, Ru60 2.25"}, "bader_charges_e": {"Ru53": -0.06, "Ru56": 0.14, "Ru57": -0.04, "Ru65": 0.41, "F67": -0.66}, "work_function_eV": 5.12, "d_band_centres_from_the_fermi_level_eV": {"Ru53": -1.6, "Ru56": -1.73, "Ru57": -1.72, "Ru65": -1.73}, "dipole_e_Å": 0.03}, {"state": "the path's start", "is": "a minimum", "energy_eV": 0.0, "lengths_Å": {"Ru65–F67": 4.28, "Ru53–F67": 4.43, "Ru56–F67": 2.25, "Ru57–F67": 3.56}}, {"state": "saddle 1", "is": "a saddle", "energy_eV": 0.13, "lengths_Å": {"Ru65–F67": 5.18, "Ru53–F67": 3.78, "Ru56–F67": 2.17, "Ru57–F67": 2.63}, "angles_deg": {"Ru53–F67–Ru65": 146, "Ru56–F67–Ru65": 102, "Ru57–F67–Ru65": 132}, "imaginary_wavenumber_per_cm": 82, "bonded_neighbours_Å": {"Ru53": "9 Ru at 2.57 to 2.71", "Ru56": "F67 2.17, 9 Ru at 2.58 to 2.75", "Ru57": "9 Ru at 2.53 to 2.72", "Ru65": "O66 1.84, Ru58 2.33, Ru54 2.34, Ru59 2.52", "F67": "Ru60 2.15, Ru56 2.17"}, "bader_charges_e": {"Ru53": -0.06, "Ru56": 0.16, "Ru57": 0.05, "Ru65": 0.4, "F67": -0.66}, "work_function_eV": 5.14, "dipole_e_Å": 0.02, "other_bonds_since_the_reactants": "Ru55–F67 parted"}, {"state": "intermediate 1", "is": "a minimum", "energy_eV": 0.1, "lengths_Å": {"Ru65–F67": 5.24, "Ru53–F67": 3.58, "Ru56–F67": 2.29, "Ru57–F67": 2.23}, "other_bonds_since_the_reactants": "Ru55–F67 parted"}, {"state": "saddle 2", "is": "a saddle", "energy_eV": 0.19, "lengths_Å": {"Ru65–F67": 4.44, "Ru53–F67": 2.81, "Ru56–F67": 2.15, "Ru57–F67": 2.15}, "angles_deg": {"Ru53–F67–Ru65": 50, "Ru56–F67–Ru65": 114, "Ru57–F67–Ru65": 73}, "imaginary_wavenumber_per_cm": 39, "bonded_neighbours_Å": {"Ru53": "9 Ru at 2.55 to 2.71", "Ru56": "F67 2.15, 9 Ru at 2.58 to 2.75", "Ru57": "F67 2.15, 9 Ru at 2.56 to 2.73", "Ru65": "O66 1.84, Ru58 2.33, Ru54 2.35, Ru59 2.52", "F67": "Ru56 2.15, Ru57 2.15"}, "bader_charges_e": {"Ru53": 0.01, "Ru56": 0.17, "Ru57": 0.17, "Ru65": 0.41, "F67": -0.67}, "work_function_eV": 5.14, "dipole_e_Å": 0.01, "other_bonds_since_the_reactants": "Ru55–F67 and Ru60–F67 parted"}, {"state": "intermediate 2", "is": "a minimum", "energy_eV": 0.16, "lengths_Å": {"Ru65–F67": 3.99, "Ru53–F67": 2.28, "Ru56–F67": 2.21, "Ru57–F67": 2.26}, "other_bonds_since_the_reactants": "Ru55–F67 and Ru60–F67 parted"}, {"state": "saddle 3", "is": "a saddle", "energy_eV": 0.35, "lengths_Å": {"Ru65–F67": 2.99, "Ru53–F67": 2.06, "Ru56–F67": 3.01, "Ru57–F67": 2.47}, "angles_deg": {"Ru53–F67–Ru65": 80, "Ru56–F67–Ru65": 139, "Ru57–F67–Ru65": 100}, "imaginary_wavenumber_per_cm": 139, "bonded_neighbours_Å": {"Ru53": "F67 2.06, 9 Ru at 2.59 to 2.74", "Ru56": "9 Ru at 2.53 to 2.73", "Ru57": "9 Ru at 2.56 to 2.73", "Ru65": "O66 1.83, Ru58 2.33, Ru54 2.37, Ru59 2.59", "F67": "Ru53 2.06"}, "bader_charges_e": {"Ru53": 0.21, "Ru56": 0.0, "Ru57": 0.09, "Ru65": 0.48, "F67": -0.68}, "work_function_eV": 5.11, "dipole_e_Å": 0.03, "other_bonds_since_the_reactants": "Ru55–F67 and Ru60–F67 parted"}, {"state": "the path's end", "is": "a minimum", "energy_eV": -0.43, "lengths_Å": {"Ru65–F67": 2.04, "Ru53–F67": 2.21, "Ru56–F67": 3.93, "Ru57–F67": 3.56}, "bonded_neighbours_Å": {"Ru53": "F67 2.21, 10 Ru at 2.62 to 3.13", "Ru56": "9 Ru at 2.56 to 2.72", "Ru57": "9 Ru at 2.56 to 2.73", "Ru65": "O66 1.84, F67 2.04, Ru58 2.34, Ru54 2.34, Ru59 2.70, Ru53 3.13", "F67": "Ru65 2.04, Ru53 2.21"}, "bader_charges_e": {"Ru53": 0.17, "Ru56": -0.04, "Ru57": -0.03, "Ru65": 0.71, "F67": -0.68}, "moments_muB": {"cell": 0.62, "Ru53": 0.02, "Ru56": -0.02, "Ru57": -0.01, "Ru65": 0.63, "F67": 0.03}, "work_function_eV": 5.18, "dipole_e_Å": 0.0, "other_bonds_since_the_reactants": "Ru55–F67 and Ru60–F67 parted"}, {"state": "the surface after the step", "is": "a minimum", "bonded_neighbours_Å": {"Ru53": "9 Ru at 2.57 to 2.70", "Ru56": "9 Ru at 2.57 to 2.70", "Ru57": "9 Ru at 2.57 to 2.70"}, "bader_charges_e": {"Ru53": -0.06, "Ru56": -0.06, "Ru57": -0.06}, "work_function_eV": 5.15, "dipole_e_Å": 0.02}, {"state": "the leaving gas", "is": "a molecule of RuOF", "lengths_Å": {"Ru65–F67": 1.86}, "bonded_neighbours_Å": {"Ru65": "O66 1.68, F67 1.86", "F67": "Ru65 1.86"}, "bader_charges_e": {"Ru65": 1.27, "F67": -0.61}, "moments_muB": {"molecule": 3.0, "Ru65": 2.47, "O66": 0.44}, "homo_lumo_gap_eV": {"r²SCAN+rVV10": 1.51}}]}, "structures": {"about": "Positions in Å of the reacting groups and the atoms that hold them, with the vacuum along +z. The minima and saddles are r²SCAN+rVV10's. The slab is periodic in its plane, so two bonded atoms may be printed a cell apart.", "the path's start": "Ru53 4.04 0.78 12.33; Ru54 2.56 3.02 12.37; Ru55 1.31 5.48 12.30; Ru56 5.41 -1.56 12.30; Ru57 6.74 0.82 12.30; Ru58 5.53 3.03 12.37; Ru59 4.05 5.59 12.38; Ru60 2.67 7.80 12.30; Ru65 4.05 3.69 14.05; O66 4.07 5.50 14.35; F67 6.74 -2.34 13.94", "saddle 1": "Ru53 4.03 0.79 12.31; Ru54 2.56 3.02 12.37; Ru55 1.31 5.43 12.28; Ru56 5.41 -1.54 12.32; Ru57 6.73 0.80 12.30; Ru58 5.53 3.02 12.37; Ru59 4.04 5.61 12.39; Ru60 2.67 7.81 12.31; Ru65 4.05 3.70 14.04; O66 4.04 5.51 14.36; F67 6.75 -1.22 13.99", "saddle 2": "Ru53 4.01 0.79 12.30; Ru54 2.54 3.03 12.37; Ru55 1.31 5.46 12.30; Ru56 5.41 -1.53 12.32; Ru57 6.72 0.77 12.33; Ru58 5.53 3.03 12.37; Ru59 4.04 5.60 12.39; Ru60 2.71 7.80 12.28; Ru65 4.05 3.70 14.04; O66 4.06 5.51 14.37; F67 5.93 -0.32 14.02", "saddle 3": "Ru53 4.07 0.76 12.33; Ru54 2.55 3.03 12.36; Ru55 1.32 5.46 12.30; Ru56 5.39 -1.59 12.29; Ru57 6.72 0.80 12.33; Ru58 5.53 3.07 12.32; Ru59 4.04 5.57 12.41; Ru60 2.69 7.79 12.30; Ru65 4.09 3.59 14.07; O66 4.05 5.39 14.37; F67 5.04 0.75 14.14", "the path's end": "Ru53 4.04 0.78 12.37; Ru54 2.53 3.05 12.33; Ru55 1.31 5.48 12.29; Ru56 5.40 -1.57 12.30; Ru57 6.77 0.77 12.30; Ru58 5.56 3.05 12.33; Ru59 4.04 5.52 12.43; Ru60 2.69 7.79 12.31; Ru65 4.04 3.39 14.09; O66 4.04 5.21 14.36; F67 4.04 1.38 14.50"}, "notes_on_the_results": {"doubts": ["The single point of the path's end has a force of 0.38 eV/Å, where the run that made its structure had 0.01. That run had no spin, and the single point has moments."]}, "run_times": ["search for an adatom's site with the learned potential PET-MAD and D3(BJ), 2 runs (67 atoms): 411 to 472 s each on 16 vCPUs (AMD EPYC).", "r²SCAN+rVV10 relaxation, with the learned potential PET-MAD choosing the steps, 9 runs (64 to 67 atoms): 150 to 583 s each on 16 vCPUs (AMD EPYC, AMD EPYC 9755, Intel Xeon).", "r²SCAN+rVV10 single point, with a search for lower electronic states, 17 runs (64 to 67 atoms): 590 to 2,551 s each on 16 vCPUs (AMD EPYC, AMD EPYC 9755, Intel Xeon, Intel Xeon 6975P-C).", "r²SCAN+rVV10 relaxations of a molecule in the DFT code, from several shapes and spins (3 atoms): 2,573 s on 8 vCPUs (AMD EPYC).", "search for the step's paths with the learned potential PET-MAD and D3(BJ) (67 atoms): 1,596 s on 16 vCPUs (AMD EPYC).", "starts for a second search with the learned potential PET-MAD and D3(BJ) (67 atoms): 345 s on 8 vCPUs (AMD EPYC).", "searches for saddles and their ends with a learned potential, and not DFT, 6 runs (67 atoms): 67 to 122 s each on one shared H100.", "single points on a second search's paths with the learned potential PET-MAD and D3(BJ) (67 atoms): 72 s on 4 vCPUs (AMD EPYC).", "r²SCAN+rVV10 search for saddles and their ends in the DFT code, with the learned potential PET-MAD choosing the steps, 2 runs (67 atoms): 4,277 to 4,491 s each on 16 vCPUs (AMD EPYC, AMD EPYC 9755).", "r²SCAN+rVV10 relaxation of a molecule in the DFT code, with the learned potential PET-MAD choosing the steps, 3 runs (3 atoms): 138 to 388 s each on 8 vCPUs (AMD EPYC).", "r²SCAN+rVV10 single point of a molecule in the DFT code, with a search for lower electronic states, 2 runs (3 atoms): 93 to 231 s each on 8 vCPUs (AMD EPYC, Intel Xeon).", "rev-vdW-DF2 single point of a molecule in the DFT code, with a search for lower electronic states (3 atoms): 149 s on 8 vCPUs (AMD EPYC).", "RPBE single point of a molecule in the DFT code, with a search for lower electronic states (3 atoms): 66 s on 8 vCPUs (AMD EPYC).", "rev-vdW-DF2 single point, with a search for lower electronic states, 2 runs (67 atoms): 274 to 518 s each on 16 vCPUs (AMD EPYC).", "RPBE single point, with a search for lower electronic states, 2 runs (67 atoms): 215 to 560 s each on 16 vCPUs (AMD EPYC, Intel Xeon).", "rev-vdW-DF2 single points on 3 structures in the DFT code, with a search for lower electronic states (67 atoms): 1,310 s on 16 vCPUs (AMD EPYC).", "RPBE single points on 3 structures in the DFT code, with a search for lower electronic states (67 atoms): 1,143 s on 16 vCPUs (AMD EPYC).", "r²SCAN+rVV10 force constants by finite differences in the DFT code, 6 runs (64 to 67 atoms): 1,459 to 2,693 s each on 16 vCPUs (AMD EPYC, AMD EPYC 9755, Intel Xeon 6975P-C).", "r²SCAN+rVV10 force constants by finite differences in the DFT code (3 atoms): 283 s on 8 vCPUs (AMD EPYC).", "relaxations with a learned potential, and not DFT (67 atoms): 1 s on one shared H100.", "r²SCAN+rVV10 rough relaxation of a proposed saddle across its mode in the DFT code, with the learned potential PET-MAD choosing the steps, 3 runs (67 atoms): 153 to 232 s each on 16 vCPUs (AMD EPYC 9755).", "r²SCAN+rVV10 rough relaxation of a proposed minimum in the DFT code, with the learned potential PET-MAD choosing the steps, 2 runs (67 atoms): 195 to 202 s each on 16 vCPUs (AMD EPYC 9755).", "rev-vdW-DF2 single points on 4 structures in the DFT code, with a search for lower electronic states (67 atoms): 1,759 s on 16 vCPUs (Intel Xeon 6975P-C).", "RPBE single points on 4 structures in the DFT code, with a search for lower electronic states (67 atoms): 1,783 s on 16 vCPUs (AMD EPYC 9755)."]}